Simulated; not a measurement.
{"formula": "RbMnAsCl6", "space_group": "P312", "property": "magnetocrystalline anisotropy and orbital moments", "method": {"name": "r²SCAN with spin–orbit coupling, in the projected form, by second variation", "program": "dft", "known_error": "On insulators with first-row d³ or high-spin d⁵ ions in our tests, it missed the measured anisotropy by up to 0.35 meV per magnetic atom. On eight of those in the DFT code, second variation missed by up to 0.13 meV, which was half of that crystal's measured value, and gave the wrong sign for one with a tiny anisotropy. r²SCAN has no unique form for spins that can tilt. On 60 random magnets with small cells, in the DFT code but with older PAW data and coarser k-meshes, the spin–orbit part in its multicollinear form, which we trust less, differed from the projected form's by a median of 21%, and had the other sign for 6. In the projected form, second variation came within 10% of self-consistent runs for 56 of the 58 of those that had both."}, "notes": ["These values belong to the calculated collinear order, which may well not be the real one, and another order would have others.", "The anisotropy is for 0 K, and includes the dipolar energy. We haven't tested the orbital moments against measurements.", "The remaining notes are on the crystal's structure and ground state.", "In our tests on five chlorides and bromides, the gap in r²SCAN with a U was up to 1.5 eV too narrow.", "r²SCAN+U+rVV10 can choose the wrong magnetic order, or give one to a crystal that really has none."], "caution": "The crystal's structure or ground state is in some doubt; see the notes after the results.", "values": {"anisotropy_constant_MJ_per_m3": 0.0044, "anisotropy_energy_meV_per_magnetic_atom": 0.0072, "easy_axis": "[−0.03 0 1]", "hard_axis": "[120]", "direction_is_clear_of_the_known_error": false, "orbital_moments_μB": {"spins along [−0.03 0 1]": {"Mn": 0.005}, "spins along [1 0 0.02]": {"Mn": 0.005}}}, "structure": {"cell": {"a": 6.519, "c": 7.198}, "sites": [["Rb", "1a", 0, 0, 0], ["Mn", "1d", "1/3", "2/3", 0.5], ["As", "1f", "2/3", "1/3", 0.5], ["Cl", "6l", 0.3711, 0.0036, 0.7003]], "relaxed_in": "r²SCAN+U+rVV10 (U = 1.7 eV on Mn)", "starting_structure": "a calculated one from the Alexandria database"}, "ground_state": {"method": "r²SCAN+U+rVV10", "program": "dft", "energy_above_hull_meV_per_atom": 63, "magnetic_order": "antiferromagnetic", "kind_of_order_is_decided_in_this_method": false}, "notes_on_the_results": {"notes": ["In the calculated order, spins are opposed in 2/3 of the Mn–Mn pairs at 6.52 Å and in all at 7.20 Å. The real crystal's pattern can be another.", "Spin–orbit coupling is added to the collinear state by second variation. In r²SCAN the spin moments within atomic spheres are Mn ±4.45, Cl ±0.03 μB. This calculation leaves out the U, so its moments and gap differ from the ground state's. Without spin–orbit coupling, and on a rough k-mesh, the gap is about 3.3 eV.", "The easiest direction comes out as [−0.03 0 1]. Spins along [1 0 0.02] cost 0.0072 meV per magnetic atom more, and along [120], the hardest, 0.0283. The barrier between the first two is K = 0.0044 MJ/m³. K is less than semilocal functionals usually miss by in an insulator, so which direction is easier isn't settled. The order has less symmetry than the crystal, and this is for the domain whose spins are reversed by the shortest step along [110] and kept by that along a.", "In meV per magnetic atom, the energy along [1 0 0.02] less that along [−0.03 0 1] is made of +0.0181 from spin–orbit coupling in second variation and −0.0109 from the dipolar fields between the atoms (without a sample's shape). Half the change in each element's spin–orbit energy is Rb +0.0000, Mn +0.0112, As +0.0040, Cl +0.0031. That splits what two elements cause together equally between them, and would add up to the first part if second order were exact.", "Orbital moments are means over a site's atoms, projected on orthogonalised (Löwdin) atomic orbitals, in second variation, and positive where parallel to the atom's spin.", "The dipolar part is summed over the spin density of the run without spin–orbit coupling. It leaves out each atom's field on itself, taking an atom to be all the points that lie nearest to it. With touching spheres as the atoms, it would be −0.0106 meV per magnetic atom, in place of −0.0109.", "In its projected form, r²SCAN sees the spin density only along the direction that is being tested, so a tilt of the spins away from that direction has no exchange field.", "The finest k-mesh has 192 points, with a smearing of 0.05 eV. The directions are compared by their free energies at that smearing. The PAW data and the cutoff, of 528 eV, are the defaults of the DFT code.", "The remaining notes are on the crystal's structure and ground state.", "The magnetic order is undecided, since the lowest states are too close to rank with confidence."]}, "run_times": {"this_property": ["r²SCAN single point (18 atoms, 24 k-points, spin-polarised): 52 s on 4 vCPUs (Intel Xeon).", "NumPy and SciPy, dipolar sum over the spin density: 30 s on 4 vCPUs (Intel Xeon).", "r²SCAN single point with force-theorem magnetic anisotropy, continued from the converged state, 2 runs (18 atoms, 24 k-points, spin-polarised): 1.7 min and 7.7 min (192-point k-mesh for the non-self-consistent bands) on 4 vCPUs (Intel Xeon).", "Together these used 43 vCPU-minutes."]}}